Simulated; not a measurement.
{"formula": "Ag2F", "space_group": "P-3m1", "property": "vacancy", "of": {"defect": "F vacancy", "charge": 0}, "method": {"name": "r²SCAN supercell, relaxed in a fixed cell", "program": "dft", "known_error": "In 25 pure metals the vacancy's energy was 0.3 eV from the measured one on average and up to 1.1 eV off; no alloy or metallic compound was checked, and of magnetic compounds only two oxides, whose O vacancies were 0.3 and 0.9 eV too high."}, "notes": ["It is in a supercell of 48 atoms that repeats every 9.8 Å.", "In the compound the chemical potential of F is at most its element's, and wherever it is lower, the vacancy costs less by as much."], "structure": {"cell": {"a": 2.995, "c": 5.723}, "sites": [["Ag", "2d", "1/3", "2/3", 0.3068], ["F", "1a", 0, 0, 0]], "relaxed_in": "r²SCAN", "starting_structure": "a measured one from the Crystallography Open Database"}, "values": {"formation_energy_with_its_atom_put_in_its_element_eV": 3.22, "the_same_with_no_atom_moved_eV": 3.31, "element_as": "F₂ molecules", "change_of_net_moment_muB": 0.0}, "ground_state": {"method": "r²SCAN", "program": "dft", "energy_above_hull_meV_per_atom": 0, "magnetic_order": "none"}, "notes_on_the_results": {"notes": ["Relaxing moves the nearest atoms: 6 Ag by 0.02 Å inwards.", "A learned potential (PET-OMat) gave DFT its first guess, and found no other low minimum by pushing the atoms around this vacancy."]}, "run_times": {"this_property": ["The learned potential PET-OMat, relaxations of a supercell with a vacancy (47 atoms, 1 defect position): 22 s on 16 vCPUs (AMD EPYC).", "r²SCAN relaxation in a fixed cell, 2 runs (3×3×3 k-mesh, 4 steps): 24 s (47 atoms) and 24 s (48 atoms) on 16 vCPUs (AMD EPYC).", "r²SCAN single point, 4 runs (47 atoms): from 17 s (3×3×3 k-mesh) to 74 s (6×6×6 k-mesh) on 16 vCPUs (AMD EPYC), summing to 2.8 min.", "r²SCAN single point, 2 runs (3 atoms): 7 s (432 k-points) and 22 s (3,456 k-points) on 4 vCPUs (AMD EPYC).", "Together these used 65 vCPU-minutes.", "Its runs, timed or not, include those on the perfect crystal, but not any shared ones behind its element's energy."]}}